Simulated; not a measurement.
{"material": "amorphous SiO₂/largely crystalline HfO₂ with an oxide layer of 75% Ce and 25% Ta", "family": "dipole layers between amorphous silica and largely crystalline hafnia", "design": {"dopant": "Ce", "codopant": "Ta", "share": 25}, "added_cations_1e14_per_cm2": {"Ce": 5.44, "Ta": 1.81}, "method": "Learned potentials made this structure. NEP89 quenched the two films, and PET-MAD relaxed them, and then, with every mass set to 25 u, melted the middle of the stack at 5000 K, held it at 3200 K for 4.5 ps, cooled it to 1400 K in 9 ps and then to 100 K, and relaxed it. r²SCAN at 500 eV (PAW, Γ point, dipole correction) then relaxed it for up to 12 steps, towards 0.12 eV/Å. Atoms tagged 0 stayed where the potentials put them, and those tagged 2 moved as one body. The undoped stacks' and crystalline oxides' values were calculated beforehand in the DFT code, with the same PAW files. A threshold shift is the vacuum step of a blank, which is the same stack with a layer of HfO₂, less this stack's.", "check_against_measurements": "This method missed its check: for six elements, differences between mean shifts were 0.32 V off, where 0.25 was allowed and predicting no change gives 0.44. That supports a large change's direction, and not its size. The other quantities are unchecked. No measured shift was compared for Ce.", "limits": "There is no silicon channel, gate metal or fixed charge, and the layer was put at the interface by hand. The potentials have no explicit long-range electrostatics. PET-MAD's energies favour large dipoles more than r²SCAN's do, so it probably exaggerates differences between layers. The slab's free faces can set its gap. The melt's height is fixed by an assumed volume for each oxide, which the added thickness mostly repeats.", "note": "This is one small glass. Its step scatters from glass to glass by 0.6 to 1.2 V, depending on the layer, so only the mean of many is a prediction. A state's shares are as the DFT code divides it among the atoms, and another division would give other shares.", "zero_of_the_shifts": "The blank only adds HfO₂ to HfO₂, which should shift nothing, yet its vacuum step lies 0.26 ± 0.05 V from that of the stack with no layer, for an unknown cause. So the zero of these shifts is unsure by about that much, and those from the blank were mostly more negative than the measured ones.", "threshold_shift_of_all_cells_V": {"mean": -0.373, "standard_error": 0.055, "cells": 120, "mean_from_the_stack_with_no_layer": -0.098}, "r2SCAN": {"vacuum_step_hafnia_less_silica_eV": -2.068, "slab_gap_eV": 1.479, "highest_filled_state_shares": {"O": 0.9, "Si": 0.02, "Hf": 0.0, "Ta": 0.0, "Ce": 0.07}, "lowest_empty_state_shares": {"O": 0.04, "Si": 0.0, "Hf": 0.0, "Ta": 0.0, "Ce": 0.95}, "threshold_shift_V": 0.543, "largest_force_left_eV_per_angstrom": 0.107, "dopants": {"Ce": {"effective_coordination_number": 4.82, "oxygen_bond_angstrom": 2.228, "share_of_its_oxygens_on_Si": 0.41, "share_of_its_oxygens_on_Hf": 0.55}, "Ta": {"effective_coordination_number": 5.01, "oxygen_bond_angstrom": 1.94, "share_of_its_oxygens_on_Si": 0.0, "share_of_its_oxygens_on_Hf": 0.82}}, "Si_O_Si_bridges": 40, "oxygens_on_one_Si": 16, "O_O_bonds": 0}, "structure_from_the_learned_potentials": {"cell_angstrom": [10.5, 10.5, 30.0], "elements": "O Si Si O O O Si O O O O Si O Si Si O Si Si O O O Si Si O O O O O O O O O Si O O O Si Si O O O Si O O O O Si O Si O Si O O O O Si O O Si Si O O Si Si O O Si O Si O O O Hf O O Hf O O Hf O O O Hf Hf Hf O O Hf O O Hf O O Hf O O O Hf O O O O O O Hf Hf O O O O O O O O O O O Hf Hf O O O O O O Hf Hf O O Hf O O Hf Hf Hf O O O O Hf O Hf Hf Hf O O Ta Ce O Ta O O O Ce O O O O Ce Ce Ce O O O O Ce O O O", "tags": "1101111001111010111110111011011110010100000000110000011001111100100100001221221122211221221112221111111221112112122212211121221222112222211112211111111111111111111111111", "positions_angstrom": [[1.827, 2.715, 9.606], [1.813, 8.117, 9.646], [0.545, 3.571, 9.072], [2.037, 3.252, 14.316], [10.175, 4.223, 10.267], [0.679, 1.069, 16.84], [3.398, 3.258, 13.398], [4.433, 6.752, 5.486], [5.133, 9.379, 5.982], [8.736, 9.305, 10.695], [4.856, 5.464, 9.75], [8.735, 4.904, 10.688], [10.389, 1.907, 13.062], [8.955, 9.348, 7.122], [4.083, 9.006, 11.515], [5.259, 4.156, 5.542], [6.608, 5.424, 16.468], [9.978, 8.644, 11.541], [9.113, 1.99, 15.418], [4.338, 1.574, 10.134], [4.147, 10.294, 15.52], [8.358, 6.497, 8.376], [0.148, 5.172, 16.249], [4.093, 1.811, 13.721], [7.434, 6.497, 17.404], [4.256, 7.725, 7.923], [8.776, 6.376, 9.937], [5.492, 6.61, 19.243], [6.817, 6.023, 8.299], [3.269, 3.373, 11.774], [9.589, 7.606, 12.692], [0.526, 3.553, 16.54], [5.582, 0.499, 9.739], [9.848, 2.943, 8.098], [9.446, 10.3, 8.336], [7.3, 1.284, 13.687], [4.066, 5.213, 5.92], [2.899, 2.178, 10.708], [5.896, 3.523, 7.952], [5.955, 1.586, 6.026], [10.474, 4.151, 5.809], [6.244, 3.152, 6.406], [1.408, 8.662, 8.159], [2.59, 8.597, 5.918], [10.284, 9.016, 6.197], [8.441, 7.936, 7.696], [3.521, 0.345, 14.102], [9.838, 1.189, 10.547], [6.064, 0.06, 6.64], [7.864, 3.404, 6.219], [1.165, 8.214, 6.626], [2.559, 4.74, 5.472], [1.379, 4.453, 7.975], [7.223, 0.807, 9.831], [8.643, 4.877, 12.28], [1.242, 4.994, 6.424], [0.971, 6.608, 6.455], [2.511, 6.644, 9.494], [0.341, 0.954, 11.84], [8.76, 0.183, 9.822], [2.836, 9.081, 10.445], [7.292, 4.26, 10.093], [9.262, 3.897, 6.884], [3.867, 6.323, 8.712], [5.313, 9.734, 10.714], [5.434, 0.229, 8.14], [4.122, 8.143, 6.325], [0.252, 9.894, 12.226], [6.134, 4.733, 9.013], [9.126, 5.378, 7.526], [7.634, 10.082, 6.483], [3.843, 5.244, 7.519], [3.873, 2.371, 18.995], [5.654, 7.598, 22.711], [5.653, 10.322, 22.518], [0.408, 2.441, 18.403], [9.154, 7.598, 22.71], [7.406, 5.112, 24.473], [0.629, 1.977, 14.964], [0.45, 3.509, 20.522], [9.156, 10.321, 22.518], [0.403, 2.671, 24.523], [9.154, 3.819, 24.1], [9.233, 4.593, 20.439], [5.619, 9.965, 16.903], [3.903, 5.112, 24.473], [9.152, 2.347, 22.71], [2.305, 10.312, 20.473], [3.903, 7.92, 24.525], [7.403, 2.67, 24.528], [9.032, 10.272, 20.357], [9.303, 1.085, 18.85], [5.517, 3.637, 18.76], [9.155, 9.068, 24.101], [0.404, 7.92, 24.524], [0.404, 10.363, 24.475], [0.799, 8.409, 16.974], [2.114, 4.834, 20.354], [6.329, 3.885, 12.952], [1.894, 8.681, 19.422], [7.385, 8.966, 20.758], [2.202, 1.001, 18.86], [6.366, 9.102, 18.571], [0.403, 5.113, 24.473], [2.154, 3.818, 24.099], [7.462, 7.538, 19.168], [3.719, 6.288, 20.914], [7.398, 3.72, 20.474], [7.404, 10.361, 24.475], [3.751, 2.557, 16.944], [4.117, 8.972, 20.486], [9.155, 5.072, 22.515], [3.87, 3.757, 20.597], [2.154, 10.321, 22.518], [5.654, 5.072, 22.517], [5.654, 2.347, 22.712], [7.386, 0.999, 20.785], [5.654, 3.819, 24.1], [7.403, 6.483, 22.999], [9.552, 5.322, 15.084], [0.318, 6.162, 20.595], [5.307, 0.872, 18.66], [2.154, 2.347, 22.71], [1.948, 0.419, 14.606], [3.904, 2.671, 24.526], [3.903, 1.232, 23.001], [5.661, 4.844, 20.387], [7.404, 7.92, 24.527], [2.153, 5.072, 22.516], [2.154, 9.068, 24.1], [0.48, 7.922, 10.494], [0.414, 0.463, 20.895], [0.403, 6.482, 22.998], [5.655, 9.069, 24.101], [0.402, 1.232, 23.0], [2.153, 7.599, 22.708], [3.904, 10.362, 24.476], [9.366, 8.458, 19.224], [2.407, 6.269, 18.761], [0.491, 7.359, 18.669], [7.623, 6.19, 20.7], [7.403, 1.233, 23.001], [3.903, 6.483, 22.999], [5.797, 10.22, 20.355], [3.968, 8.656, 17.67], [7.184, 3.892, 16.564], [3.803, 7.541, 19.232], [3.204, 4.44, 16.303], [4.078, 4.594, 14.022], [8.008, 0.393, 15.088], [6.92, 7.482, 12.994], [10.222, 5.865, 17.67], [6.878, 5.758, 14.865], [5.607, 5.914, 12.799], [9.247, 3.661, 18.611], [4.38, 7.471, 11.899], [2.164, 3.632, 18.664], [9.297, 9.604, 14.696], [8.434, 7.523, 14.42], [2.069, 9.943, 16.861], [8.019, 3.593, 13.989], [5.002, 5.558, 16.692], [7.012, 0.953, 16.732], [1.624, 5.779, 15.905], [3.768, 9.814, 12.896], [7.382, 2.498, 18.344], [1.946, 1.152, 11.537], [6.858, 9.229, 15.541], [3.956, 1.032, 20.86]]}, "structure_after_r2SCAN": {"cell_angstrom": [10.5, 10.5, 30.0], "elements": "O Si Si O O O Si O O O O Si O Si Si O Si Si O O O Si Si O O O O O O O O O Si O O O Si Si O O O Si O O O O Si O Si O Si O O O O Si O O Si Si O O Si Si O O Si O Si O O O Hf O O Hf O O Hf O O O Hf Hf Hf O O Hf O O Hf O O Hf O O O Hf O O O O O O Hf Hf O O O O O O O O O O O Hf Hf O O O O O O Hf Hf O O Hf O O Hf Hf Hf O O O O Hf O Hf Hf Hf O O Ta Ce O Ta O O O Ce O O O O Ce Ce Ce O O O O Ce O O O", "tags": "1101111001111010111110111011011110010100000000110000011001111100100100001221221122211221221112221111111221112112122212211121221222112222211112211111111111111111111111111", "positions_angstrom": [[1.81, 2.666, 9.55], [1.803, 8.105, 9.622], [0.545, 3.571, 9.072], [1.904, 3.23, 14.182], [10.183, 4.218, 10.275], [0.536, 0.925, 16.631], [3.285, 3.273, 13.302], [4.433, 6.752, 5.486], [5.133, 9.379, 5.982], [8.717, 9.289, 10.668], [4.862, 5.467, 9.763], [8.734, 4.894, 10.674], [10.29, 1.839, 12.956], [8.955, 9.348, 7.122], [4.025, 9.036, 11.423], [5.259, 4.156, 5.542], [6.408, 5.367, 16.226], [9.969, 8.605, 11.472], [8.946, 1.903, 15.26], [4.335, 1.57, 10.121], [4.002, 10.262, 15.377], [8.358, 6.497, 8.376], [-0.093, 5.042, 16.152], [4.004, 1.837, 13.631], [7.294, 6.443, 17.101], [4.256, 7.725, 7.923], [8.77, 6.368, 9.941], [5.436, 6.477, 19.021], [6.817, 6.023, 8.299], [3.213, 3.406, 11.681], [9.587, 7.55, 12.608], [0.366, 3.443, 16.392], [5.583, 0.503, 9.727], [9.848, 2.943, 8.098], [9.446, 10.3, 8.336], [7.201, 1.208, 13.413], [4.066, 5.213, 5.92], [2.887, 2.166, 10.651], [5.896, 3.523, 7.952], [5.955, 1.586, 6.026], [10.474, 4.151, 5.809], [6.244, 3.152, 6.406], [1.408, 8.662, 8.159], [2.59, 8.597, 5.918], [10.284, 9.016, 6.197], [8.441, 7.936, 7.696], [3.418, 0.374, 13.97], [9.846, 1.167, 10.483], [6.064, 0.06, 6.64], [7.864, 3.404, 6.219], [1.165, 8.214, 6.626], [2.559, 4.74, 5.472], [1.379, 4.453, 7.975], [7.219, 0.809, 9.832], [8.612, 4.831, 12.266], [1.242, 4.994, 6.424], [0.971, 6.608, 6.455], [2.52, 6.639, 9.504], [0.337, 0.904, 11.759], [8.744, 0.17, 9.797], [2.787, 9.145, 10.366], [7.3, 4.249, 10.072], [9.262, 3.897, 6.884], [3.867, 6.323, 8.712], [5.3, 9.718, 10.669], [5.434, 0.229, 8.14], [4.122, 8.143, 6.325], [0.287, 9.84, 12.134], [6.134, 4.733, 9.013], [9.126, 5.378, 7.526], [7.634, 10.082, 6.483], [3.843, 5.244, 7.519], [3.761, 2.214, 18.706], [5.574, 7.407, 22.426], [5.572, 10.13, 22.232], [0.271, 2.247, 18.222], [9.073, 7.406, 22.424], [7.325, 4.921, 24.187], [0.486, 1.939, 14.824], [0.318, 3.358, 20.272], [9.076, 10.13, 22.233], [0.323, 2.48, 24.237], [9.073, 3.628, 23.814], [9.128, 4.472, 20.128], [5.521, 9.821, 16.653], [3.822, 4.921, 24.187], [9.071, 2.156, 22.424], [2.237, 10.128, 20.194], [3.822, 7.729, 24.239], [7.323, 2.479, 24.243], [8.937, 10.106, 20.089], [9.158, 0.885, 18.572], [5.398, 3.485, 18.498], [9.075, 8.877, 23.816], [0.324, 7.729, 24.239], [0.324, 10.172, 24.19], [0.649, 8.274, 16.782], [2.025, 4.664, 20.098], [6.155, 3.836, 12.691], [1.829, 8.462, 19.209], [7.278, 8.8, 20.495], [2.153, 0.768, 18.549], [6.3, 8.976, 18.3], [0.322, 4.922, 24.187], [2.074, 3.627, 23.814], [7.383, 7.405, 18.91], [3.623, 6.113, 20.625], [7.296, 3.577, 20.181], [7.323, 10.17, 24.19], [3.593, 2.479, 16.692], [4.05, 8.801, 20.189], [9.075, 4.881, 22.23], [3.774, 3.585, 20.336], [2.074, 10.13, 22.232], [5.574, 4.881, 22.231], [5.574, 2.156, 22.427], [7.289, 0.837, 20.506], [5.574, 3.628, 23.814], [7.323, 6.292, 22.714], [9.296, 5.201, 15.018], [0.266, 6.019, 20.371], [5.192, 0.718, 18.374], [2.074, 2.155, 22.425], [1.84, 0.41, 14.442], [3.824, 2.48, 24.24], [3.823, 1.041, 22.715], [5.556, 4.682, 20.115], [7.324, 7.729, 24.241], [2.072, 4.881, 22.231], [2.074, 8.877, 23.815], [0.464, 7.868, 10.443], [0.34, 0.329, 20.583], [0.322, 6.291, 22.713], [5.574, 8.877, 23.816], [0.322, 1.041, 22.714], [2.073, 7.407, 22.423], [3.823, 10.171, 24.191], [9.296, 8.306, 19.008], [2.329, 6.079, 18.467], [0.403, 7.203, 18.462], [7.564, 6.039, 20.422], [7.322, 1.041, 22.716], [3.823, 6.292, 22.713], [5.705, 10.07, 20.076], [3.854, 8.494, 17.383], [6.973, 3.827, 16.329], [3.728, 7.369, 18.938], [2.992, 4.413, 16.154], [3.944, 4.606, 13.94], [7.889, 0.305, 14.82], [6.87, 7.346, 12.714], [9.982, 5.674, 17.621], [6.636, 5.694, 14.626], [5.413, 5.863, 12.554], [9.118, 3.43, 18.356], [4.229, 7.49, 11.806], [2.029, 3.434, 18.456], [9.187, 9.536, 14.486], [8.288, 7.393, 14.213], [1.93, 9.804, 16.586], [7.78, 3.518, 13.834], [4.824, 5.52, 16.542], [6.854, 0.84, 16.439], [1.339, 5.723, 15.795], [3.722, 9.843, 12.795], [7.248, 2.351, 18.052], [1.94, 1.163, 11.518], [6.718, 9.132, 15.238], [3.868, 0.854, 20.583]]}, "run_times": ["melt and quench of 2 cells with the learned potential PET-MAD, 64 runs (169 atoms): 2,068 to 5,326 s each on 4 vCPUs (AMD EPYC, Intel Xeon).", "r²SCAN relaxation, 127 runs (169 atoms): 461 to 5,617 s each on 16 vCPUs (AMD EPYC, Intel Xeon).", "HSE06 single point, 4 runs (169 atoms): 771 to 1,297 s each on 16 vCPUs (AMD EPYC, Intel Xeon)."]}